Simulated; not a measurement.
{"formula": "MgZn3W4O16", "space_group": "P2", "property": "Seebeck coefficient against doping and temperature", "of": {"carriers": "electrons"}, "method": {"name": "Boltzmann equation at a constant relaxation time, on HSE06's bands with spin–orbit coupling, as our own script fitted them to its levels and r²SCAN's", "program": "The DFT code and BoltzTraP2 26.3.1", "known_error": "In our only tests with gaps over 1 eV in r²SCAN, on three oxides and TiCoSb, whose gaps reach 2.2 eV, it fell short of all 14 measured coefficients, typically by a third."}, "notes": ["BoltzTraP2 interpolated the bands from 218 k-points that symmetry leaves distinct, and misses further points near the edges by about 1 meV.", "Each mass is that of one parabolic band with as many electrons and the same conductivity or Seebeck coefficient.", "The values without an axis are for grains of all orientations side by side. In so low a symmetry the axes are the conductivity's principal ones, which are found anew at each doping and temperature.", "While one sign of carrier conducts, the coefficient depends on how the relaxation time changes with energy, and not on its length. The second set of values has scattering in proportion to the density of states, which in doped crystals missed measurements by more, nearly always falling short, and sometimes had the wrong sign.", "The highest power factor is sought among the dopings of 10¹⁷ to 10²¹ per cm³ that give the coefficient the carriers' own sign, and leave the Fermi level within 0.5 eV of the gap.", "Doping only moves the Fermi level in the static crystal's bands, which is crude at 10²¹ per cm³. Phonon drag and polarons are left out, and whether the crystal can be so doped or so heated isn't calculated.", "The remaining notes are on the crystal's structure and ground state.", "In a wide-gap oxide of Ti, V, Nb, Ta, Mo or W, the gap in r²SCAN is typically 0 to 15% below the measured edge of absorption, by our tests."], "values": {"net_doping_per_cm3": [1e+18, 1e+19, 1e+20, 1e+21], "seebeck_coefficient_microvolt_per_K": {"300 K": [-561, -364, -180, -58], "600 K": [-663, -465, -272, -109], "900 K": [-723, -524, -328, -148]}, "seebeck_coefficient_with_scattering_by_density_of_states_microvolt_per_K": {"300 K": [-496, -301, -122, -10], "600 K": [-590, -392, -200, -38], "900 K": [-648, -450, -254, -74]}, "seebeck_coefficient_by_axis_microvolt_per_K": {"best conducting": {"300 K": [-562, -366, -182, -60], "600 K": [-663, -465, -272, -105], "900 K": [-718, -519, -323, -139]}, "second": {"300 K": [-564, -368, -184, -58], "600 K": [-663, -465, -271, -106], "900 K": [-720, -522, -326, -146]}, "third": {"300 K": [-549, -352, -168, -49], "600 K": [-660, -463, -272, -130], "900 K": [-741, -543, -348, -177]}}, "conductivity_over_relaxation_time_1e18_per_ohm_m_s": {"300 K": [0.016, 0.16, 1.6, 11], "600 K": [0.013, 0.13, 1.3, 9.6], "900 K": [0.0098, 0.097, 0.95, 7.6]}, "conductivity_over_relaxation_time_by_axis_1e18_per_ohm_m_s": {"best conducting": {"300 K": [0.023, 0.22, 2.2, 16], "600 K": [0.018, 0.18, 1.8, 13], "900 K": [0.013, 0.13, 1.3, 10]}, "second": {"300 K": [0.018, 0.18, 1.7, 13], "600 K": [0.014, 0.14, 1.4, 11], "900 K": [0.011, 0.11, 1.0, 8.4]}, "third": {"300 K": [0.0089, 0.089, 0.81, 4.7], "600 K": [0.0066, 0.065, 0.62, 4.5], "900 K": [0.0051, 0.051, 0.5, 4.1]}}, "fermi_level_above_the_conduction_band_bottom_eV": {"300 K": [-0.1, -0.04, 0.03, 0.17], "600 K": [-0.27, -0.15, -0.03, 0.14], "900 K": [-0.47, -0.29, -0.11, 0.1]}, "conductivity_mass_in_electron_masses": {"300 K": [1.7, 1.7, 1.8, 2.5], "600 K": [2.2, 2.2, 2.2, 2.9], "900 K": [2.9, 2.9, 3.0, 3.7]}, "seebeck_mass_in_electron_masses": {"300 K": [1.7, 1.7, 1.7, 1.9], "600 K": [1.9, 1.9, 1.9, 2.0], "900 K": [2.0, 2.0, 2.0, 2.0]}, "highest_power_factor_over_relaxation_time_1e10_W_per_m_K2_s": {"300 K": 5.4, "600 K": 13, "900 K": 17}, "doping_at_that_power_factor_per_cm3": {"300 K": 2e+20, "600 K": 5e+20, "900 K": 7e+20}, "seebeck_coefficient_at_that_power_factor_microvolt_per_K": {"300 K": -137, "600 K": -157, "900 K": -173}, "gap_of_these_bands_eV": 4.48}, "structure": {"cell": {"a": 6.757, "b": 5.714, "c": 6.815, "beta": 92.84}, "sites": [["Mg", "1a", 0, 0.0008, 0], ["Zn", "1d", 0.5, 0.0108, 0.5], ["Zn", "2e", 0.2513, 0.6512, 0.7499], ["W", "1b", 0, 0.1482, 0.5], ["W", "1c", 0.5, 0.1477, 0], ["W", "2e", 0.2488, 0.5138, 0.2502], ["O", "2e", 0.0456, 0.7092, 0.1969], ["O", "2e", 0.0491, 0.2247, 0.2353], ["O", "2e", 0.2012, 0.4382, 0.5156], ["O", "2e", 0.2047, 0.9552, 0.5519], ["O", "2e", 0.2957, 0.9554, 0.9484], ["O", "2e", 0.2981, 0.4375, 0.985], ["O", "2e", 0.4517, 0.2255, 0.2651], ["O", "2e", 0.4536, 0.7066, 0.3018]], "relaxed_in": "r²SCAN", "starting_structure": "a guess, made by putting other elements into another crystal's structure, and relaxing or resizing it with learned potentials"}, "ground_state": {"method": "r²SCAN", "program": "dft", "energy_above_hull_meV_per_atom": 0, "magnetic_order": "none"}, "notes_on_the_results": {"notes": ["The bands are r²SCAN's, corrected by a fit to HSE06's own levels at 40 k-points. Near the edges the fit misses a point that is left out of it by about 5 meV, on average.", "The bands have a gap of 4.48 eV, against a gap of 3.40 eV in r²SCAN with spin–orbit coupling.", "Within 0.3 eV of their bottom, the conduction bands have minima at the zone-boundary point k = (0, 0.5, 0) (one valley), at the zone-boundary point k = (0, 0.5, 0.5) (one valley, in one spin–orbit branch, 0.22 eV higher) and at the zone-boundary point k = (0, 0.5, 0.5) (one valley, in one spin–orbit branch, 0.27 eV higher). Here k is in the reciprocal axes of the conventional cell. Valleys with a barrier of under 15 meV between them count as one. Where the coupling parts the spins, a valley that is named for a point may lie beside it."]}, "run_times": {"this_property": ["r²SCAN+SOC single point with band energies, 6 runs (24 atoms, 36 k-points): from 46 s (bands at 10 k-points) to 2.1 min (bands at 66 k-points) on 16 vCPUs (Intel Xeon), summing to 8.8 min.", "Gaussian-process model of a hybrid's correction to the bands, 3 runs: 4 to 5 s each on 4 vCPUs (Intel Xeon), summing to 14 s.", "HSE06+SOC single point with band energies, 5 runs (24 atoms, 3×3×3 k-mesh, bands at 6 k-points, light settings): 2.5 to 2.9 min each on 32 vCPUs (Intel Xeon), summing to 13 min.", "BoltzTraP2, band interpolation and Boltzmann transport (24 atoms, 44 bands, 218 irreducible k-points): 11 s on 4 vCPUs (Intel Xeon).", "BoltzTraP2, band interpolation and search for valleys (24 atoms, 44 bands, 218 irreducible k-points): 3 s on 4 vCPUs (Intel Xeon).", "Together these used 9.5 vCPU-hours."]}}